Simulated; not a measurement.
{"formula": "CuCoMnSe3", "space_group": "P2_1/m", "property": "relaxed structure and formation energy", "method": {"name": "r²SCAN+rVV10", "program": "dft", "known_error": "On layered crystals in our tests, it missed measured formation enthalpies by 0.08 eV per atom and volumes by 1.9% on average. Its competing phases and elements may have used any of our builds. Put on one zero, their energies agreed within 0.13 meV per atom in nine of ten, but about one magnetic run in fifty ended in another state."}, "notes": ["A learned potential took the relaxation's first steps, and DFT finished it. No distortion of lower symmetry was looked for, except any that an order of spins or orbitals brings, so the crystal may be unstable against one.", "The hull is built from a list of measured and predicted phases of these elements, in the same method. Most of those were relaxed by a learned potential and then loosely by DFT, which in a few left the potential's cell as it was.", "In our tests the cohesive energies of 22 transition metals missed by 0.4 eV per atom on average, and a compound carries its elements' errors in proportion.", "The states at the Fermi level are averaged over about 0.1 eV.", "A label such as Se1 counts that element's sites, in the structure's order.", "Our list of phases has no other structure of this formula, so none was compared.", "Without a U, r²SCAN+rVV10 can turn an insulating sulfide or selenide with moments into a metal, as r²SCAN did GaV₄S₈ in our tests, though most such metals had no gap in HSE06 either.", "r²SCAN+rVV10 can give a metal moments that are too large, or that the real one lacks, and can choose the wrong order."], "caution": "Some of these results are doubtful; see the notes after them.", "values": {"formation_energy_eV_per_atom": -0.394, "energy_above_hull_meV_per_atom": 133, "cohesive_energy_eV_per_atom": 3.84, "band_gap_eV": 0.0, "states_at_fermi_level_per_eV_per_atom": 0.32, "unenhanced_sommerfeld_coefficient_mJ_per_K2_per_mol_of_atoms": 0.75, "density_g_per_cm3": 5.76, "volume_Å3_per_atom": 19.89, "magnetic_order": "ferrimagnetic", "kind_of_order_is_decided_in_this_method": false, "net_moment_μB_per_formula_unit": 1.3, "dimensions_of_bonding": 2, "is_polar": false, "nearest_neighbours_Å": {"Co–Se": 2.31, "Cu–Se": 2.4, "Mn–Se": 2.45}, "neighbours": {"Cu": "4 Se (2 at 2.40 and 2 at 2.45 Å), 2 Cu at 2.56 Å and 2 Mn at 2.82 Å [CuSe₄ tetrahedron, angles 98 to 116°]", "Co": "4 Se (1 at 2.31, 2 at 2.42 and 1 at 2.46 Å), 2 Co at 2.52 Å and 3 Mn at 2.77 Å [CoSe₄ tetrahedron, angles 97 to 118°]", "Mn": "5 Se (1 at 2.45, 2 at 2.57 and 2 at 2.70 Å), 3 Co at 2.77 Å and 2 Cu at 2.82 Å", "Se1": "3 Cu (2 at 2.40 and 1 at 2.45 Å) and 1 Mn at 2.45 Å", "Se2": "3 Co (2 at 2.42 and 1 at 2.46 Å) and 2 Mn at 2.70 Å", "Se3": "1 Co at 2.31 Å, 1 Cu at 2.45 Å and 2 Mn at 2.57 Å"}, "shortest_distances_of_other_pairs_Å": {"Mn–Mn": 3.62}, "lowest_mixture_of_other_formulas": [{"formula": "CuCo2Se4", "space_group": "Fd-3m", "share_of_atoms": 0.583, "formation_energy_eV_per_atom": -0.372, "structure_is_by_analogy": true}, {"formula": "MnSe", "space_group": "P6_3/mmc", "share_of_atoms": 0.333, "formation_energy_eV_per_atom": -0.93, "structure_is_from": "the Materials Project"}, {"formula": "Cu", "share_of_atoms": 0.083}], "energy_above_that_mixture_meV_per_atom": 133}, "structure": {"cell": {"a": 6.942, "b": 3.623, "c": 9.7, "beta": 101.91}, "sites": [["Cu", "2e", 0.088, 0.25, 0.0831], ["Co", "2e", 0.5476, 0.25, 0.4233], ["Mn", "2e", 0.7351, 0.25, 0.705], ["Se", "2e", 0.0801, 0.25, 0.8298], ["Se", "2e", 0.2274, 0.25, 0.4942], ["Se", "2e", 0.4421, 0.25, 0.1809]], "relaxed_in": "r²SCAN+rVV10", "before_relaxation": {"source": "a calculated one from the Open Quantum Materials Database", "space_group": "P2_1/m", "cell": {"a": 7.089, "b": 3.603, "c": 9.825, "beta": 104.51}, "sites": [["Cu", "2e", 0.0946, 0.25, 0.0829], ["Co", "2e", 0.5469, 0.25, 0.4267], ["Mn", "2e", 0.7186, 0.25, 0.7028], ["Se", "2e", 0.0645, 0.25, 0.8242], ["Se", "2e", 0.2353, 0.25, 0.4862], ["Se", "2e", 0.4452, 0.25, 0.1863]]}}, "notes_on_the_results": {"notes": ["Through its 4 Se, Cu shares edges with 2 Cu and 2 Mn, and corners with 2 Cu (Cu–Se–Cu 98°), 1 Co and 1 Mn. Through its 4 Se, Co shares edges with 2 Co and 3 Mn, and corners with 1 Cu, 2 Co (Co–Se–Co 97°) and 2 Mn. Through its 5 Se, Mn shares edges with 2 Cu, 3 Co and 2 Mn, and corners with 1 Cu and 2 Co.", "The strongest bonds, judged by their lengths, form layers, and the shortest contact between those is Se–Se at 3.61 Å.", "The formation energy is relative to fcc Cu, ferromagnetic fcc Co (lower in r²SCAN+rVV10 than its usual form), antiferromagnetic δ-Mn (lower in r²SCAN+rVV10 than its usual form) and trigonal Se.", "The magnetic order is undecided, since the lowest states are too close to rank with confidence."]}, "run_times": {"relaxation_and_ground_state": ["The learned potential PET-OMat, first guess at the structure, which DFT may not use (12 atoms): 11 s on 4 vCPUs (AMD EPYC).", "r²SCAN+rVV10 single point (12 atoms, 48 k-points, spin-polarised): 8.8 min on 4 vCPUs (AMD EPYC).", "r²SCAN+rVV10 relaxation, 6 runs (spin-polarised): from 32 s (12 atoms, 168 k-points, 9 steps) to 1.9 min (24 atoms, 200 k-points, 5 steps) on 16 vCPUs (AMD EPYC), summing to 6.3 min.", "r²SCAN+rVV10 single point, 29 runs (spin-polarised, light settings): from 12 s (12 atoms, 144 k-points) to 59 s (24 atoms, 75 k-points) on 16 vCPUs, summing to 15 min.", "r²SCAN+rVV10 single point with band energies (12 atoms, 400 k-points, bands at 270 k-points, spin-polarised): 59 s on 16 vCPUs (AMD EPYC).", "Together these used 6.5 vCPU-hours."]}}